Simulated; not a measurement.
{"formula": "Cs2SrYbSb2", "space_group": "P-4m2", "property": "relaxed structure and formation energy", "method": {"name": "r²SCAN+rVV10", "program": "our DFT code", "known_error": "On compounds with a large volume per atom in our tests, it missed measured formation enthalpies by 0.06 eV per atom and volumes by 1.7% on average. Its competing phases and elements may have used any of our builds. Put on one zero, their energies agreed within 0.13 meV per atom in nine of ten, but about one magnetic run in fifty ended in another state."}, "notes": ["A learned potential took the relaxation's first steps, and DFT finished it. No distortion of lower symmetry was looked for, except any that an order of spins or orbitals brings, so the crystal may be unstable against one.", "The hull is built from a list of measured and predicted phases of these elements, in the same method. Most of those were relaxed by a learned potential and then loosely by DFT, which in a few left the potential's cell as it was.", "The formation energy is relative to bcc Cs, fcc Sr (ferromagnetic in r²SCAN+rVV10, unlike the real metal; the moments lower that metal by about 8 meV per Sr atom), fcc Yb and rhombohedral Sb.", "Our list of phases has no other structure of this formula, so none was compared.", "r²SCAN binds trivalent Yb too weakly, by about 0.6 eV for each Yb atom beyond its usual error, and divalent YbCl₂ by 0.4, in our tests against measurement.", "With spin–orbit coupling a gap in r²SCAN+rVV10 is usually too narrow, so it needn't be nearer the real one than the gap without."], "caution": "Some of these results are doubtful; see the notes after them.", "values": {"formation_energy_eV_per_atom": -0.963, "energy_above_hull_meV_per_atom": 18, "cohesive_energy_eV_per_atom": 2.85, "band_gap_eV": 0.24, "gap_is_direct": false, "least_direct_gap_eV": 0.25, "density_g_per_cm3": 4.8, "volume_Å3_per_atom": 44.44, "magnetic_order": "none", "formation_energy_with_spin_orbit_eV_per_atom": -0.949, "band_gap_with_spin_orbit_eV": 0.0, "states_at_fermi_level_with_spin_orbit_per_eV_per_atom": null, "dimensions_of_bonding": 3, "is_polar": false, "nearest_neighbours_Å": {"Sr–Sb": 3.23, "Yb–Sb": 3.23, "Cs–Sb": 3.87}, "neighbours": {"Cs": "5 Sb (1 at 3.87 and 4 at 4.19 Å), 2 Sr at 4.25 Å, 2 Yb at 4.25 Å and 4 Cs at 4.54 Å [1 more Sb at 4.93 Å]", "Sr": "4 Sb at 3.23 Å, 4 Yb at 3.89 Å and 4 Cs at 4.25 Å", "Yb": "4 Sb at 3.23 Å, 4 Sr at 3.89 Å and 4 Cs at 4.25 Å", "Sb": "2 Sr at 3.23 Å, 2 Yb at 3.23 Å and 5 Cs (1 at 3.87 and 4 at 4.19 Å) [1 more Cs at 4.93 Å]"}, "lowest_mixture_of_other_formulas": [{"formula": "CsSrSb", "space_group": "P4/nmm", "share_of_atoms": 0.5, "formation_energy_eV_per_atom": -1.003, "structure_is_from": "OQMD"}, {"formula": "CsYbSb", "space_group": "P4/nmm", "share_of_atoms": 0.5, "formation_energy_eV_per_atom": -0.96, "structure_is_by_analogy": true}], "energy_above_that_mixture_meV_per_atom": 18}, "structure": {"cell": {"a": 5.506, "c": 8.797}, "sites": [["Cs", "2g", 0, 0.5, 0.3676], ["Sr", "1a", 0, 0, 0], ["Yb", "1b", 0.5, 0.5, 0], ["Sb", "2g", 0, 0.5, 0.8075]], "relaxed_in": "r²SCAN+rVV10", "before_relaxation": {"source": "a calculated one from the Open Quantum Materials Database", "space_group": "P-4m2", "cell": {"a": 5.593, "c": 8.875}, "sites": [["Cs", "2g", 0, 0.5, 0.3644], ["Sr", "1a", 0, 0, 0], ["Yb", "1b", 0.5, 0.5, 0], ["Sb", "2g", 0, 0.5, 0.8087]]}}, "notes_on_the_results": {"notes": ["The values with spin–orbit coupling rest on a further run, with no atom moved. All the others leave it out. In our tests on six compounds, our DFT code and VASP differed by 0.01 eV per atom on average in the coupling's effect on the formation energy. The states vary steeply with energy near the Fermi level, so their average can be far from the density at that level itself.", "With a gap as narrow as this crystal's, r²SCAN+rVV10 can put the wrong valley lowest, as it does in Ge.", "No moments survive from a start with parallel spins.", "The band gap is indirect, from a point near k = (0.3, 0.3, 0.5) to Γ. The least direct gap lies at Γ. r²SCAN puts ytterbium's filled 4f states too high, so the real gap may be much wider than r²SCAN's. Here k is in the reciprocal axes of the conventional cell.", "With spin–orbit coupling any gap is at most 0.01 eV."]}, "run_times": {"relaxation_and_ground_state": ["The learned potential PET-MAD, first guess at the structure, which DFT may not use (6 atoms): 10 s on 4 vCPUs (AMD EPYC).", "Our DFT code, r²SCAN+rVV10 single point, 5 runs (6 atoms): from 12 s (75 k-points, light settings) to 32 s (256 k-points) on 4 vCPUs (Intel Xeon), summing to 1.9 min.", "Our DFT code, r²SCAN+rVV10 relaxation, 2 runs (6 atoms): 28 s (150 k-points, 2 steps) and 42 s (64 k-points, 6 steps) on 4 vCPUs (Intel Xeon).", "Our DFT code, r²SCAN+rVV10 single point with band energies, 2 runs (6 atoms, 96 k-points): 36 s (bands at 10 k-points) and 37 s (bands at 67 k-points) on 4 vCPUs (Intel Xeon).", "Our DFT code, r²SCAN+rVV10+SOC single point with band energies (6 atoms, 75 k-points, bands at 12 k-points): 14 s on 16 vCPUs (Intel Xeon).", "Our DFT code, r²SCAN+rVV10+SOC single point with density of states (6 atoms, 64 k-points, 512-point k-mesh for the density of states): 99 s on 16 vCPUs (Intel Xeon).", "Together these used 48 vCPU-minutes."]}}